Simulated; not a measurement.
{"material": "K₀.₅Na₀.₅NbO₃/K₀.₅Ag₀.₅NbO₃ on SrTiO₃(001)", "family": "junctions of perovskite oxides", "design": {"substrate": "SrTiO3", "face": "001", "first": "K0.5Na0.5NbO3", "second": "K0.5Ag0.5NbO3"}, "junction": "K₀.₅Na₀.₅NbO₃/K₀.₅Ag₀.₅NbO₃ on SrTiO₃(001)", "structure": "perovskite", "substrate": "SrTiO₃", "face": "(001)", "method": {"program": "dft", "version": "0.2.0 for most permittivities and relaxations of superlattices", "settings": "PAW at 520 eV. Each layer is relaxed in r²SCAN as a strained bulk crystal. Its band edges are those of a dielectric-dependent hybrid, which is PBE0 with its share of exact exchange set once to the inverse of the layer's electronic permittivity in r²SCAN. r²SCAN adds the shifts from a finer k-mesh and from spin–orbit coupling. The potentials at the atoms of an r²SCAN superlattice line up the two layers, whose middles are held while the interfaces relax, and the barriers are the mean of its two interfaces'."}, "check_against_measurements": {"summary": "The barrier for holes was compared with five measured junctions (Schafranek et al., 2011; Treske et al., 2015; Baniecki et al., 2017; Kim et al., 2019; Hoffmann et al., 2026), which are too few for a verdict. Two of the five are photoemission values that their authors think 0.3 and 0.4 eV too small, and two more junctions were left out since laboratories disagree. Its mean error was 0.58 eV in a value, more than the measured values' mean size of 0.34 eV, and 0.43 eV in a change between two junctions, which beats predicting no change (0.73 eV) only through one of the five. Two barriers calculated as 1.1 eV were measured as 0.16 and 0.30 eV, and one calculated as −0.54 eV as 0.15 eV. HSE06, which hadn't been chosen beforehand, did better on the same five, with 0.37 eV in a value and 0.16 eV in a change. The barrier for electrons did worse than predicting no change, with a mean error of 1.2 eV on six junctions, whose values were derived from valence offsets and gaps, or from tunnelling fits that their authors call underestimates (Kim et al., 2017 and 2019; Cho et al., 2021). Alloys and the gaps are unchecked.", "properties": {"barrier for holes": {"bar": "missed, with too few cases, an error in a change of 0.43 eV, against a bar of 0.35 and 0.73 for predicting no change, and an error in a value of 0.58 eV, against a bar of 0.17", "least_change_taken_as_resolved": "0.75 eV"}}, "failed": {"barrier for electrons": "an error in a change of 0.83 eV, against a bar of 0.13 and 0.27 for predicting no change"}}, "warnings": "An alloy is one small ordered cell, the interfaces are undoped, and the atoms don't vibrate. Whether a layer could be grown, or would relax its strain, separate or take another structure, is untested. Each bulk layer keeps a centre of inversion, so a ferroelectric is calculated unpolarised. The superlattice's free planes can polarise. In five junctions with a titanate, barring their moves in the plane changed the r²SCAN line-up by up to 0.05 eV. Relaxed in the DFT code's r²SCAN, eleven alloys' lattice constants lay from 0.1% below to 0.8% above the interpolated ones, so an alloy's strains can be out by that much. Two B cations in equal amounts are in rock-salt order, whose gap may be far from a random alloy's. The layers share an AO plane at one interface and a BO₂ plane at the other, and the barriers are the mean of the two. Those planes leave no charge even where the cations' valences differ, so any electron gas is left out.", "definitions": "The barrier for electrons is the second layer's conduction edge less the first's, and that for holes is the first's valence edge less the second's. Of the four methods, the last is the result, and the only one that the check against measurements speaks of. The substrate only sets the lattice in the plane. Strain is positive under tension, against a lattice that in an alloy is interpolated linearly between calculated ones.", "barriers_from_the_first_layer_into_the_second_eV": {"r²SCAN": {"electrons": -0.021, "holes": -0.39}, "HSE06": {"electrons": -0.027, "holes": -0.282}, "dielectric-dependent hybrid": {"electrons": -0.071, "holes": -0.433}, "that hybrid with spin–orbit coupling": {"electrons": -0.046, "holes": -0.476}}, "calculated_alignment": "between straddling and staggered, as one barrier is under 0.1 eV", "layers": [{"material": "K₀.₅Na₀.₅NbO₃", "is_an_ordered_model_of_an_alloy": true, "strains_along_the_cell_vectors_in_the_plane_percent": [-0.86, -0.86], "principal_strains_in_the_plane_percent": [-0.86, -0.86], "strain_along_the_growth_percent": 1.18, "mean_bonds_A": {"Nb–O": 1.977}, "mean_B_O_B_angles_degrees": {"in the plane": 167.0, "across the plane": 170.6}, "electronic_permittivity_r2scan": 5.58, "share_of_exact_exchange": 0.179, "orbitals_of_the_edges_r2scan": {"valence": {"O 2p": 0.998}, "conduction": {"O 2p": 0.012, "Nb 4d": 0.988}}, "gap_eV": {"r²SCAN": 2.1, "HSE06": 2.992, "dielectric-dependent hybrid": 3.136, "that hybrid with spin–orbit coupling": 3.11}, "structure_before_relaxing_A": {"symbols": ["O", "O", "O", "O", "O", "O", "O", "O", "O", "O", "O", "O", "Nb", "Nb", "Nb", "Nb", "K", "Na", "K", "Na"], "cell": [[5.524, 0.0, 0.0], [0.0, 5.524, 0.0], [0.0, 0.0, 7.921012]], "positions": [[1.2429, 1.5191, -0.198025], [4.0049, 1.2429, 0.198025], [1.5191, 4.2811, -0.198025], [4.2811, 4.0049, 0.198025], [0.2762, 0.0, 1.980253], [2.4858, 2.762, 1.980253], [1.2429, 1.5191, 4.158531], [4.0049, 1.2429, 3.762481], [1.5191, 4.2811, 4.158531], [4.2811, 4.0049, 3.762481], [-0.2762, 0.0, 5.940759], [3.0382, 2.762, 5.940759], [0.0, 0.0, 0.0], [2.762, 2.762, 0.0], [0.0, 0.0, 3.960506], [2.762, 2.762, 3.960506], [2.762, 0.0, 1.980253], [0.0, 2.762, 1.980253], [2.762, 0.0, 5.940759], [0.0, 2.762, 5.940759]]}, "structure_after_relaxing_A": {"symbols": ["O", "O", "O", "O", "O", "O", "O", "O", "O", "O", "O", "O", "Nb", "Nb", "Nb", "Nb", "K", "Na", "K", "Na"], "cell": [[5.524, 0.0, 0.0], [0.0, 5.524, 0.0], [0.0, 0.0, 7.97265]], "positions": [[1.229805, 1.532204, 7.80668], [4.019545, 1.257554, 0.00034], [1.504455, 4.266446, 7.972309], [4.294195, 3.991796, 0.165969], [0.086531, 0.139496, 1.993162], [2.622087, 2.675899, 1.993162], [1.229805, 1.532204, 4.152294], [4.019545, 1.257554, 3.985984], [1.504455, 4.266446, 3.986665], [4.294195, 3.991796, 3.820356], [5.437469, -0.139496, 5.979487], [2.901913, 2.848101, 5.979487], [-0.0, 0.0, 0.0], [2.762, 2.762, 0.0], [-0.0, 0.0, 3.986325], [2.762, 2.762, 3.986325], [2.787848, -0.02588, 1.993162], [0.032232, 2.729643, 1.993162], [2.736152, 0.02588, 5.979487], [-0.032232, 2.794357, 5.979487]]}}, {"material": "K₀.₅Ag₀.₅NbO₃", "is_an_ordered_model_of_an_alloy": true, "strains_along_the_cell_vectors_in_the_plane_percent": [-1.41, -1.41], "principal_strains_in_the_plane_percent": [-1.41, -1.41], "strain_along_the_growth_percent": 0.94, "mean_bonds_A": {"Nb–O": 1.982}, "mean_B_O_B_angles_degrees": {"in the plane": 165.8, "across the plane": 168.6}, "electronic_permittivity_r2scan": 6.3, "share_of_exact_exchange": 0.159, "orbitals_of_the_edges_r2scan": {"valence": {"O 2p": 0.47, "Ag 4d": 0.529}, "conduction": {"Nb 4d": 1.0}}, "gap_eV": {"r²SCAN": 1.689, "HSE06": 2.682, "dielectric-dependent hybrid": 2.632, "that hybrid with spin–orbit coupling": 2.588}, "structure_before_relaxing_A": {"symbols": ["O", "O", "O", "O", "O", "O", "O", "O", "O", "O", "O", "O", "Nb", "Nb", "Nb", "Nb", "K", "Ag", "K", "Ag"], "cell": [[5.524, 0.0, 0.0], [0.0, 5.524, 0.0], [0.0, 0.0, 7.991801]], "positions": [[1.2429, 1.5191, -0.199791], [4.0049, 1.2429, 0.199791], [1.5191, 4.2811, -0.199791], [4.2811, 4.0049, 0.199791], [0.276206, 0.0, 1.99795], [2.485794, 2.762, 1.99795], [1.2429, 1.5191, 4.195691], [4.0049, 1.2429, 3.796109], [1.5191, 4.2811, 4.195691], [4.2811, 4.0049, 3.796109], [-0.276206, 0.0, 5.99385], [3.038206, 2.762, 5.99385], [0.0, 0.0, 0.0], [2.762, 2.762, 0.0], [0.0, 0.0, 3.9959], [2.762, 2.762, 3.9959], [2.762, 0.0, 1.99795], [0.0, 2.762, 1.99795], [2.762, 0.0, 5.99385], [0.0, 2.762, 5.99385]]}, "structure_after_relaxing_A": {"symbols": ["O", "O", "O", "O", "O", "O", "O", "O", "O", "O", "O", "O", "Nb", "Nb", "Nb", "Nb", "K", "Ag", "K", "Ag"], "cell": [[5.524, 0.0, 0.0], [0.0, 5.524, 0.0], [0.0, 0.0, 7.998595]], "positions": [[1.240899, 1.521101, 7.789851], [4.001906, 1.239904, -8e-06], [1.522094, 4.284096, 7.998603], [4.283101, 4.002899, 0.208744], [0.102548, 0.170794, 1.999649], [2.591275, 2.6594, 1.999649], [1.240899, 1.521101, 4.208041], [4.001906, 1.239904, 3.999306], [1.522094, 4.284096, 3.999289], [4.283101, 4.002899, 3.790554], [5.421452, -0.170794, 5.998946], [2.932725, 2.8646, 5.998946], [-0.0, -0.0, 0.0], [2.762, 2.762, 0.0], [-0.0, -0.0, 3.999297], [2.762, 2.762, 3.999297], [2.789783, -0.027762, 1.999649], [0.019536, 2.742438, 1.999649], [2.734217, 0.027762, 5.998946], [-0.019536, 2.781562, 5.998946]]}}], "superlattice": {"thicknesses_A": {"K₀.₅Ag₀.₅NbO₃": 22.0, "K₀.₅Na₀.₅NbO₃": 25.9}, "atoms_held": [1, 3, 6, 8, 11, 14, 17, 20, 23, 26, 29, 31, 34, 36, 39, 42, 45, 48, 51, 53, 56, 59, 63, 66, 70, 73, 76, 79, 82, 85, 89, 92, 95, 98, 102, 105, 108, 111, 115, 118], "structure_before_relaxing_A": {"symbols": ["O", "O", "O", "O", "O", "O", "O", "O", "O", "O", "O", "O", "O", "O", "O", "O", "O", "O", "O", "O", "O", "O", "O", "O", "O", "O", "O", "O", "O", "O", "O", "O", "O", "Nb", "Nb", "Nb", "Nb", "Nb", "Nb", "Nb", "Nb", "Nb", "Nb", "Nb", "K", "K", "K", "Ag", "Ag", "Ag", "K", "K", "Ag", "Ag", "Ag", "O", "O", "O", "O", "O", "O", "O", "O", "O", "O", "O", "O", "O", "O", "O", "O", "O", "O", "O", "O", "O", "O", "O", "O", "O", "O", "O", "O", "O", "O", "O", "O", "O", "O", "O", "O", "O", "O", "O", "Nb", "Nb", "Nb", "Nb", "Nb", "Nb", "Nb", "Nb", "Nb", "Nb", "Nb", "Nb", "Nb", "K", "K", "K", "Na", "Na", "Na", "K", "K", "K", "K", "Na", "Na", "Na"], "cell": [[5.524, 0.0, 0.0], [0.0, 5.524, 0.0], [0.0, 0.0, 47.907249]], "positions": [[1.240899, 1.521101, 47.698505], [1.240899, 1.521101, 7.789851], [1.240899, 1.521101, 15.788446], [4.001906, 1.239904, 7.998587], [4.001906, 1.239904, 15.997182], [1.522094, 4.284096, 8e-06], [1.522094, 4.284096, 7.998603], [1.522094, 4.284096, 15.997198], [4.283101, 4.002899, 8.207339], [4.283101, 4.002899, 16.205934], [0.102548, 0.170794, 1.999649], [0.102548, 0.170794, 9.998244], [0.102548, 0.170794, 17.996839], [2.591275, 2.6594, 1.999649], [2.591275, 2.6594, 9.998244], [2.591275, 2.6594, 17.996839], [1.240899, 1.521101, 4.208041], [1.240899, 1.521101, 12.206636], [1.240899, 1.521101, 20.205231], [4.001906, 1.239904, 3.999306], [4.001906, 1.239904, 11.997901], [4.001906, 1.239904, 19.996496], [1.522094, 4.284096, 3.999289], [1.522094, 4.284096, 11.997884], [1.522094, 4.284096, 19.996479], [4.283101, 4.002899, 3.790554], [4.283101, 4.002899, 11.789149], [4.283101, 4.002899, 19.787744], [5.421452, 5.353206, 5.998946], [5.421452, 5.353206, 13.997541], [2.932725, 2.8646, 5.998946], [2.932725, 2.8646, 13.997541], [2.932725, 2.8646, 21.996136], [-0.0, 0.0, 0.0], [-0.0, 0.0, 7.998595], [-0.0, 0.0, 15.99719], [2.762, 2.762, 7.998595], [2.762, 2.762, 15.99719], [-0.0, 0.0, 3.999297], [-0.0, 0.0, 11.997892], [-0.0, 0.0, 19.996487], [2.762, 2.762, 3.999297], [2.762, 2.762, 11.997892], [2.762, 2.762, 19.996487], [2.789783, 5.496238, 1.999649], [2.789783, 5.496238, 9.998244], [2.789783, 5.496238, 17.996839], [0.019536, 2.742438, 1.999649], [0.019536, 2.742438, 9.998244], [0.019536, 2.742438, 17.996839], [2.734217, 0.027762, 5.998946], [2.734217, 0.027762, 13.997541], [5.504464, 2.781562, 5.998946], [5.504464, 2.781562, 13.997541], [5.504464, 2.781562, 21.996136], [1.229805, 1.532204, 23.823329], [1.229805, 1.532204, 31.795979], [1.229805, 1.532204, 39.768629], [4.019545, 1.257554, 23.989639], [4.019545, 1.257554, 31.962289], [4.019545, 1.257554, 39.934939], [4.019545, 1.257554, 0.00034], [1.504455, 4.266446, 23.988958], [1.504455, 4.266446, 31.961608], [1.504455, 4.266446, 39.934258], [4.294195, 3.991796, 24.155268], [4.294195, 3.991796, 32.127918], [4.294195, 3.991796, 40.100568], [4.294195, 3.991796, 0.165969], [0.086531, 0.139496, 25.982461], [0.086531, 0.139496, 33.955111], [0.086531, 0.139496, 41.927761], [2.622087, 2.675899, 25.982461], [2.622087, 2.675899, 33.955111], [2.622087, 2.675899, 41.927761], [1.229805, 1.532204, 28.141593], [1.229805, 1.532204, 36.114243], [1.229805, 1.532204, 44.086893], [4.019545, 1.257554, 27.975283], [4.019545, 1.257554, 35.947933], [4.019545, 1.257554, 43.920583], [1.504455, 4.266446, 27.975964], [1.504455, 4.266446, 35.948614], [1.504455, 4.266446, 43.921264], [4.294195, 3.991796, 27.809655], [4.294195, 3.991796, 35.782305], [4.294195, 3.991796, 43.754955], [5.437469, 5.384504, 21.996136], [5.437469, 5.384504, 29.968786], [5.437469, 5.384504, 37.941436], [5.437469, 5.384504, 45.914086], [2.901913, 2.848101, 29.968786], [2.901913, 2.848101, 37.941436], [2.901913, 2.848101, 45.914086], [0.0, 0.0, 23.989299], [0.0, 0.0, 31.961949], [0.0, 0.0, 39.934599], [2.762, 2.762, 23.989299], [2.762, 2.762, 31.961949], [2.762, 2.762, 39.934599], [2.762, 2.762, 0.0], [0.0, 0.0, 27.975624], [0.0, 0.0, 35.948274], [0.0, 0.0, 43.920924], [2.762, 2.762, 27.975624], [2.762, 2.762, 35.948274], [2.762, 2.762, 43.920924], [2.787848, 5.49812, 25.982461], [2.787848, 5.49812, 33.955111], [2.787848, 5.49812, 41.927761], [0.032232, 2.729643, 25.982461], [0.032232, 2.729643, 33.955111], [0.032232, 2.729643, 41.927761], [2.736152, 0.02588, 21.996136], [2.736152, 0.02588, 29.968786], [2.736152, 0.02588, 37.941436], [2.736152, 0.02588, 45.914086], [5.491768, 2.794357, 29.968786], [5.491768, 2.794357, 37.941436], [5.491768, 2.794357, 45.914086]]}, "structure_after_relaxing_A": {"symbols": ["O", "O", "O", "O", "O", "O", "O", "O", "O", "O", "O", "O", "O", "O", "O", "O", "O", "O", "O", "O", "O", "O", "O", "O", "O", "O", "O", "O", "O", "O", "O", "O", "O", "Nb", "Nb", "Nb", "Nb", "Nb", "Nb", "Nb", "Nb", "Nb", "Nb", "Nb", "K", "K", "K", "Ag", "Ag", "Ag", "K", "K", "Ag", "Ag", "Ag", "O", "O", "O", "O", "O", "O", "O", "O", "O", "O", "O", "O", "O", "O", "O", "O", "O", "O", "O", "O", "O", "O", "O", "O", "O", "O", "O", "O", "O", "O", "O", "O", "O", "O", "O", "O", "O", "O", "O", "Nb", "Nb", "Nb", "Nb", "Nb", "Nb", "Nb", "Nb", "Nb", "Nb", "Nb", "Nb", "Nb", "K", "K", "K", "Na", "Na", "Na", "K", "K", "K", "K", "Na", "Na", "Na"], "cell": [[5.524, 0.0, 0.0], [0.0, 5.524, 0.0], [0.0, 0.0, 47.907249]], "positions": [[1.241236, 1.522102, 47.693246], [1.240899, 1.521101, 7.789851], [1.241367, 1.521294, 15.787451], [4.001906, 1.239904, 7.998587], [4.00206, 1.24029, 15.996729], [1.514569, 4.274785, -0.018676], [1.522094, 4.284096, 7.998603], [1.522407, 4.284645, 15.996995], [4.283101, 4.002899, 8.207339], [4.283324, 4.003328, 16.206413], [0.099463, 0.165212, 1.998494], [0.102548, 0.170794, 9.998244], [0.103012, 0.172399, 17.995478], [2.597363, 2.662731, 1.998289], [2.591275, 2.6594, 9.998244], [2.591603, 2.659931, 17.995686], [1.239652, 1.522755, 4.204581], [1.240899, 1.521101, 12.206636], [1.239351, 1.524369, 20.202772], [4.000205, 1.237228, 3.997005], [4.001906, 1.239904, 11.997901], [4.000198, 1.238343, 19.996341], [1.524945, 4.285917, 3.996644], [1.522094, 4.284096, 11.997884], [1.524698, 4.286935, 19.996825], [4.285181, 4.001215, 3.791896], [4.283101, 4.002899, 11.789149], [4.285562, 4.002071, 19.788623], [5.42221, 5.353653, 5.998669], [5.421452, 5.353206, 13.997541], [2.932527, 2.864058, 5.998676], [2.932725, 2.8646, 13.997541], [2.929061, 2.861576, 21.993674], [0.003748, 0.003829, -0.002095], [0.0, 0.0, 7.998595], [0.000176, 0.000406, 15.996137], [2.762, 2.762, 7.998595], [2.762133, 2.762416, 15.996129], [0.000637, -0.000431, 3.998939], [0.0, 0.0, 11.997892], [0.000758, 0.000325, 19.994088], [2.762956, 2.761849, 3.998963], [2.762, 2.762, 11.997892], [2.762245, 2.761774, 19.994194], [2.79341, 5.493199, 1.989403], [2.789783, 5.496238, 9.998244], [2.790404, 5.49656, 17.995875], [0.015928, 2.746411, 1.989976], [0.019536, 2.742438, 9.998244], [0.018829, 2.742952, 17.997692], [2.734339, 0.027832, 5.998206], [2.734217, 0.027762, 13.997541], [5.505052, 2.780977, 5.998508], [5.504464, 2.781562, 13.997541], [5.508968, 2.778157, 22.004073], [1.232623, 1.530866, 23.822598], [1.229805, 1.532204, 31.795979], [1.228868, 1.533368, 39.76529], [4.01167, 1.249196, 24.010912], [4.019545, 1.257554, 31.962289], [4.018729, 1.257158, 39.935188], [4.014179, 1.250438, -0.019111], [1.513798, 4.275422, 24.010602], [1.504455, 4.266446, 31.961608], [1.504936, 4.267356, 39.934886], [4.285717, 4.001709, 24.204179], [4.294195, 3.991796, 32.127918], [4.294381, 3.991859, 40.103994], [4.293192, 3.994223, 0.16815], [0.094373, 0.151571, 25.985115], [0.086531, 0.139496, 33.955111], [0.09001, 0.145011, 41.927909], [2.611546, 2.668102, 25.984893], [2.622087, 2.675899, 33.955111], [2.617392, 2.672341, 41.927897], [1.231153, 1.531326, 28.152195], [1.229805, 1.532204, 36.114243], [1.23189, 1.530378, 44.096258], [4.021767, 1.261188, 27.97897], [4.019545, 1.257554, 35.947933], [4.022239, 1.259441, 43.919351], [1.501384, 4.264811, 27.978935], [1.504455, 4.266446, 35.948614], [1.502876, 4.264108, 43.919145], [4.291335, 3.995082, 27.803812], [4.294195, 3.991796, 35.782305], [4.293133, 3.993182, 43.744619], [5.42505, 5.358837, 21.99363], [5.435108, 5.3814, 29.969689], [5.437469, 5.384504, 37.941436], [5.429708, 5.373063, 45.913312], [2.90485, 2.850822, 29.969695], [2.901913, 2.848101, 37.941436], [2.913297, 2.856908, 45.913102], [-0.003299, -0.005116, 23.99388], [0.0, 0.0, 31.961949], [0.000242, 0.000672, 39.934623], [2.767387, 2.76555, 23.99374], [2.762, 2.762, 31.961949], [2.761629, 2.761955, 39.934613], [2.756622, 2.757731, -0.002405], [-8.5e-05, 0.001361, 27.976954], [0.0, 0.0, 35.948274], [0.000184, -0.000576, 43.920691], [2.760928, 2.762469, 27.977049], [2.762, 2.762, 35.948274], [2.762749, 2.762147, 43.920671], [2.786668, 5.500012, 25.994167], [2.787848, 5.49812, 33.955111], [2.788997, 5.49736, 41.927588], [0.034261, 2.726948, 25.989901], [0.032232, 2.729643, 33.955111], [0.033038, 2.729598, 41.927516], [2.731825, 0.030929, 22.001921], [2.735927, 0.026274, 29.969826], [2.736152, 0.02588, 37.941436], [2.738539, 0.023869, 45.904624], [5.49099, 2.794903, 29.971338], [5.491768, 2.794357, 37.941436], [5.489839, 2.793903, 45.910324]]}}, "run_times": ["r²SCAN relaxation of a strained layer in the DFT code, 4 runs (20 atoms): 23 to 44 s each on 16 vCPUs (AMD EPYC, Intel Xeon).", "r²SCAN bands and permittivity of a strained layer in the DFT code, 2 runs (20 atoms): 45 to 180 s each on 16 vCPUs (AMD EPYC, Intel Xeon).", "r²SCAN, HSE06, dielectric-dependent hybrid and spin–orbit levels of a strained layer in the DFT code, 2 runs (20 atoms): 89 to 90 s each on 16 vCPUs (AMD EPYC).", "r²SCAN relaxation of the superlattice (120 atoms): 99 s on 16 vCPUs (AMD EPYC)."]}